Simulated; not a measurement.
{"formula": "MgZr3Ti2", "space_group": "P4/mmm", "property": "orbital make-up of the electronic states", "method": {"name": "r²SCAN, with Löwdin's projections of the states", "program": "our DFT code", "known_error": "In our tests on 61 crystals, our DFT code and VASP agreed within 0.05 eV on a centre and 1 point on a share nine times in ten, but another choice of orbitals often changes a share by 10 to 60% of itself, and typically moves a centre by 0.1 eV, or by 0.3 for an early metal's d and 0.7 for a metal's p."}, "notes": ["Our DFT code projects the states on free atoms' orbitals, made orthogonal by Löwdin's method, and our own script averages over energy, so counts and shares are approximate.", "A shell's centre is the mean energy of the middle 80% of its filled states, over all its element's atoms, and its marks are the means around their 10% and 90% points. Its count includes its share of the bonds, so a formally empty shell has one too.", "Energies are from the Fermi level, and states are counted down to −17 eV. A shell may have gaps between its marks, so its centre is a mean and needn't be a level. Weight in a distant band can pull a mark far out, and the centre too.", "Densities of states are of both spins, and are converged to about 5%, except beside narrow peaks and in dips. Those at the Fermi level are averaged over about 0.1 eV, so beside a steep edge they take in its tail.", "The rest of the states lies in shells that aren't named, such as most elements' outer s, or in no orbital, as between the atoms. Most metals' empty p shells aren't projected on, so their neighbours' counts and shares take in part of that weight."], "values": {"filled_shells": {"Zr 4d": {"electrons_per_atom": 3.3, "centre_eV": -1.38, "lower_mark_eV": -2.8, "upper_mark_eV": -0.3}, "Ti 3d": {"electrons_per_atom": 2.8, "centre_eV": -1.24, "lower_mark_eV": -2.4, "upper_mark_eV": -0.3}}, "states_at_the_fermi_level_per_eV_per_atom": 1.01, "mean_states_per_eV_per_atom_in_ranges_from_the_fermi_level": {"−1.5 to 0 eV": 1.21, "−0.3 to 0 eV": 1.01, "0 to 0.3 eV": 0.99, "0 to 1.5 eV": 1.36}, "shares_at_the_fermi_level_percent": {"Zr 4d": 46, "Ti 3d": 33, "the rest": 21}, "states_at_the_fermi_level_per_eV_per_atom_of_its_element": {"Zr 4d": 0.92, "Ti 3d": 1.01}}, "structure": {"cell": {"a": 3.052, "c": 13.697}, "sites": [["Mg", "1a", 0, 0, 0], ["Zr", "1d", 0.5, 0.5, 0.5], ["Zr", "2h", 0.5, 0.5, 0.1897], ["Ti", "2g", 0, 0, 0.3404]], "relaxed_in": "r²SCAN", "starting_structure": "a calculated one from the Alexandria database"}, "ground_state": {"method": "r²SCAN", "program": "our DFT code", "energy_above_hull_meV_per_atom": 48, "magnetic_order": "none"}, "notes_on_the_results": {"notes": ["Within 1.5 eV of the Fermi level the density of states, per eV and atom and averaged over about 0.1 eV, is highest (2.13) at +1.15 eV. Within 1.5 eV of the Fermi level it is lowest (0.93) at +0.25 eV."]}, "run_times": {"this_property": ["Our DFT code, r²SCAN single point with density of states (6 atoms, 432 k-points, 2,205-point k-mesh for the density of states): 26 s on 4 vCPUs (AMD EPYC)."]}}